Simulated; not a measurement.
{"material": "Cr(110) on ZnGa₂O₄(001) (spinel structure)", "family": "metal films on oxides and halides", "design": {"metal": "Cr(110)", "substrate": "ZnGa2O4(001)"}, "interface": "Cr(110) on ZnGa₂O₄(001) (spinel structure)", "metal_structure": "bcc", "model": "A clean film on a clean face, at 0 K. It is strained to a common cell with at least six of its atoms to a layer, and never to a smaller one or a multiple of that, even where the two lattices match, so it usually meets the face at many different sites. The work of adhesion is the work to part them, or twice the metal's surface energy if that is less. The contact angle follows from it by the Young–Dupré equation.", "method": "r²SCAN+rVV10 with PAW at 450 eV, in our DFT code. The learned potential PET-MAD searched for the face's reconstruction and the film's placing, and DFT relaxed the lowest that it found, with the ceramic's lower half held and the film's outer layers rigid. There is no dipole correction. Each material's crystal and surface energy, and an insulator's band edges, were calculated once beforehand, and aren't among this design's timed runs.", "check_against_measurements": {"summary": "The work of adhesion was compared with published wetting, mostly read at second hand (Harding 1970, Ogino 1973, Li 1992, Gladkikh 2015, and others). Nearly all is of liquid drops, whose works were divided by 0.78, the median ratio of the liquids' measured tensions to the calculated surface energies. On 46 pairs, changes were 0.73 J/m² off, against 0.84 for predicting none, but changes of substrate alone were no better than predicting none, and Fe, Co and Ni on silica came out about 1 J/m² too low. So the least change is supported only for a change of metal. A single contact angle, fitted to all pairs, does better, at 0.60. Pairs that reacted in the laboratory were left out, though some are allowed here, such as Ti on MgO. The angle was not scored, and the height and the barrier are unchecked. Three pairs that were found later, on Y₂O₃ and BaTiO₃, were missed by 0.4 to 0.6 J/m², and leave those figures nearly as they are. Only 16 of the listed crystals were compared, so the rest are unchecked, as are films of Sb, Bi and compounds.", "properties": {"work of adhesion": {"bar": "missed, with an error in a change of 0.73 J/m² where at most 0.45 was allowed, and 73% of signs right where 80% were needed", "least_change_taken_as_resolved": "0.8 J/m²"}}, "failed": {"a work of adhesion's change between two substrates": "an error in a change of 0.68 J/m², against a bar of 0.45 and 0.60 for predicting no change"}}, "known_limit": "The work to part is the strained film's, while the metal's surface energy is the unstrained one. The contact angle, the cap on the work of adhesion and any interface energy therefore mix the two, and may be biased where the strain changes the film's area by over 5%, as it does in this cell. The size of that bias wasn't calculated.", "warnings": ["This face is polar, so half of its outermost plane was moved to the slab's other side. A real one may be compensated otherwise.", "A barrier below about 1 eV may be no barrier at all, since r²SCAN's Fermi level stops near its own conduction edge, which lies up to 0.8 eV below HSE06's.", "This method makes chromium far too magnetic, with 2.4 to 2.8 μB inside test films and a lattice constant of 2.945 Å in our DFT code, and 2.7 μB and 2.950 Å for the crystal in VASP, against a measured 0.62 μB and 2.884 Å (as quoted by Harris-Lee et al. 2021, arXiv:2103.02532). Held nonmagnetic, in cells of other strains, its surface energy was a quarter higher, and its work to part about 0.1 J/m² higher on three oxides and 1.0 higher on one nitride. So its values needn't be real chromium's.", "The pair was screened for reactions by a potential with no spin, which can miss this metal's."], "caution": "Some of these results are doubtful; see the notes after them.", "work_of_adhesion_J_per_m2": 1.87, "work_to_part_J_per_m2": 1.87, "work_to_part_before_sides_relax_J_per_m2": 3.57, "work_to_part_by_PET_MAD_J_per_m2": 1.61, "given_back_as_sides_relax_J_per_m2": {"film": 0.29, "ceramic": 1.41}, "contact_angle_degrees": 114, "metal_surface_energy_J_per_m2": 3.13, "ceramic_surface_energy_mean_of_both_faces_J_per_m2": 1.59, "first_layer_above_highest_ceramic_atom_angstrom": 1.27, "first_layer_to_nearest_ceramic_atom": {"Cr–Zn": {"least_angstrom": 2.41, "mean_angstrom": 3.45, "film_atoms": 12, "film_atoms_near_the_least": 3, "near_means_within_angstrom": 0.35}, "Cr–O": {"least_angstrom": 1.98, "mean_angstrom": 2.47, "film_atoms": 12, "film_atoms_near_the_least": 8, "near_means_within_angstrom": 0.35}, "Cr–Ga": {"least_angstrom": 2.57, "mean_angstrom": 3.01, "film_atoms": 12, "film_atoms_near_the_least": 7, "near_means_within_angstrom": 0.35}}, "in_the_top_angstrom_of_a_cell_of_the_bare_face": "1 Zn, 8 O and 4 Ga", "area_angstrom2": 69.0, "film_principal_strains": [-0.0028, -0.0598], "angle_as_laid_between_film_shortest_in_plane_bond_and_face_shortest_repeat_degrees": 33.7, "k_mesh": [3, 3, 1], "electron_barrier_with_HSE06_edges_eV": 0.57, "ceramic_HSE06_gap_on_its_mesh_eV": 4.47, "barrier_range_over_the_middle_atoms_eV": 1.28, "barrier_definition": "The bulk's HSE06 conduction edge, lined up on the electrostatic potential at the slab's middle atoms, less the slab's r²SCAN+rVV10 Fermi level. The range is the span of those atoms' line-ups. That span is between single sites of a thin, relaxed slab, and isn't the mean's error. In 173 test designs the innermost atoms alone moved the mean by at most about 0.25 eV.", "bulk_HSE06_and_r2SCAN_edges_seconds_on_16_CPUs": 36, "structure_relaxed_by_PET_MAD": {"cell_angstrom": [[5.874, 5.874, 0.0], [-5.874, 5.874, 0.0], [0.0, 0.0, 26.123]], "elements": ["Zn", "O", "O", "O", "O", "Ga", "Ga", "Ga", "Ga", "O", "O", "O", "O", "Zn", "Zn", "O", "O", "O", "O", "Ga", "Ga", "Ga", "Ga", "O", "O", "O", "O", "Zn", "Zn", "O", "O", "O", "O", "Ga", "Ga", "Ga", "Ga", "O", "O", "O", "O", "Zn", "Zn", "O", "O", "O", "O", "Ga", "Ga", "Ga", "Ga", "O", "O", "O", "O", "Zn", "Cr", "Cr", "Cr", "Cr", "Cr", "Cr", "Cr", "Cr", "Cr", "Cr", "Cr", "Cr", "Cr", "Cr", "Cr", "Cr", "Cr", "Cr", "Cr", "Cr", "Cr", "Cr", "Cr", "Cr", "Cr", "Cr", "Cr", "Cr", "Cr", "Cr", "Cr", "Cr", "Cr", "Cr", "Cr", "Cr", "Cr", "Cr", "Cr", "Cr", "Cr", "Cr", "Cr", "Cr", "Cr", "Cr", "Cr", "Cr"], "positions_angstrom": [[2.903, 7.26, 5.5], [-0.075, 11.529, 5.812], [0.06, 5.662, 5.837], [0.049, 8.982, 5.816], [-0.064, 3.116, 5.792], [-1.425, 10.181, 5.978], [-1.386, 4.456, 6.042], [1.412, 4.307, 5.982], [1.374, 10.328, 6.044], [2.925, 5.505, 5.52], [-2.939, 5.584, 6.001], [2.936, 3.104, 6.032], [-2.947, 3.091, 5.965], [-0.017, 7.323, 6.826], [-0.024, 1.449, 6.78], [1.624, 4.416, 7.949], [-4.261, 4.379, 7.982], [4.241, 4.427, 7.955], [-1.622, 4.367, 7.987], [-2.932, 8.774, 7.93], [2.927, 8.798, 8.084], [-2.933, 5.865, 7.937], [2.926, 5.813, 8.22], [-1.61, 7.318, 8.068], [4.234, 7.297, 8.084], [-4.289, 7.318, 7.998], [1.628, 7.296, 8.074], [-0.0, 10.279, 9.057], [-0.0, 4.405, 9.057], [-2.948, 8.656, 9.944], [2.928, 8.663, 10.065], [-2.96, 5.983, 9.957], [2.931, 6.034, 10.126], [1.408, 1.446, 9.942], [1.456, 7.36, 10.201], [-1.45, 7.339, 9.988], [4.401, 7.352, 10.133], [0.029, 8.709, 10.304], [-0.048, 2.813, 10.197], [0.034, 5.99, 10.214], [-0.074, 0.107, 10.256], [2.987, 4.343, 11.126], [-2.62, 4.426, 11.003], [-1.395, 7.241, 11.907], [-1.366, 1.579, 12.213], [1.291, 1.447, 11.868], [1.295, 7.317, 12.21], [0.051, 5.825, 12.21], [5.699, 5.976, 12.301], [-0.171, 8.701, 12.324], [0.063, 2.943, 12.22], [1.41, 4.391, 12.305], [1.224, 9.911, 13.303], [-1.322, 10.304, 12.32], [-1.25, 4.373, 12.341], [-3.017, 7.327, 12.877], [4.61, 7.484, 14.389], [7.513, 10.365, 14.299], [2.667, 9.541, 14.548], [5.582, 12.458, 14.774], [0.818, 11.373, 14.625], [3.742, 14.424, 14.818], [7.02, 7.92, 14.68], [4.137, 4.908, 14.46], [5.009, 10.014, 14.493], [2.038, 6.971, 14.417], [3.219, 11.918, 14.901], [0.246, 8.986, 14.804], [6.091, 8.931, 16.472], [3.142, 5.998, 16.402], [4.165, 10.865, 16.604], [1.257, 7.984, 16.556], [2.17, 12.874, 16.618], [-0.719, 9.982, 16.606], [5.566, 6.472, 16.514], [8.554, 9.473, 16.549], [3.657, 8.426, 16.451], [6.596, 11.387, 16.502], [1.723, 10.406, 16.645], [4.657, 13.381, 16.668], [4.637, 7.48, 18.54], [7.574, 10.416, 18.54], [2.679, 9.438, 18.54], [5.616, 12.374, 18.54], [0.721, 11.395, 18.54], [3.658, 14.332, 18.54], [7.084, 7.969, 18.54], [4.148, 5.032, 18.54], [5.127, 9.927, 18.54], [2.19, 6.99, 18.54], [3.169, 11.885, 18.54], [0.232, 8.948, 18.54], [6.106, 8.948, 20.623], [3.169, 6.011, 20.623], [4.148, 10.906, 20.623], [1.211, 7.969, 20.623], [2.19, 12.864, 20.623], [-0.747, 9.927, 20.623], [5.616, 6.501, 20.623], [8.553, 9.438, 20.623], [3.658, 8.458, 20.623], [6.595, 11.395, 20.623], [1.7, 10.416, 20.623], [4.637, 13.353, 20.623]]}, "structure_relaxed_by_DFT": {"cell_angstrom": [[5.874, 5.874, 0.0], [-5.874, 5.874, 0.0], [0.0, 0.0, 26.123]], "elements": ["Zn", "O", "O", "O", "O", "Ga", "Ga", "Ga", "Ga", "O", "O", "O", "O", "Zn", "Zn", "O", "O", "O", "O", "Ga", "Ga", "Ga", "Ga", "O", "O", "O", "O", "Zn", "Zn", "O", "O", "O", "O", "Ga", "Ga", "Ga", "Ga", "O", "O", "O", "O", "Zn", "Zn", "O", "O", "O", "O", "Ga", "Ga", "Ga", "Ga", "O", "O", "O", "O", "Zn", "Cr", "Cr", "Cr", "Cr", "Cr", "Cr", "Cr", "Cr", "Cr", "Cr", "Cr", "Cr", "Cr", "Cr", "Cr", "Cr", "Cr", "Cr", "Cr", "Cr", "Cr", "Cr", "Cr", "Cr", "Cr", "Cr", "Cr", "Cr", "Cr", "Cr", "Cr", "Cr", "Cr", "Cr", "Cr", "Cr", "Cr", "Cr", "Cr", "Cr", "Cr", "Cr", "Cr", "Cr", "Cr", "Cr", "Cr", "Cr"], "positions_angstrom": [[2.903, 7.26, 5.5], [-0.075, 11.529, 5.812], [0.06, 5.662, 5.837], [0.049, 8.982, 5.816], [-0.064, 3.116, 5.792], [-1.425, 10.181, 5.978], [-1.386, 4.456, 6.042], [1.412, 4.307, 5.982], [1.374, 10.328, 6.044], [2.925, 5.505, 5.52], [-2.939, 5.584, 6.001], [2.936, 3.104, 6.032], [-2.947, 3.091, 5.965], [-0.017, 7.323, 6.826], [-0.024, 1.449, 6.78], [1.624, 4.416, 7.949], [-4.261, 4.379, 7.982], [4.241, 4.427, 7.955], [-1.622, 4.367, 7.987], [-2.932, 8.774, 7.93], [2.927, 8.798, 8.084], [-2.933, 5.865, 7.937], [2.926, 5.813, 8.22], [-1.61, 7.318, 8.068], [4.234, 7.297, 8.084], [-4.289, 7.318, 7.998], [1.628, 7.296, 8.074], [0.0, 10.279, 9.057], [0.0, 4.405, 9.057], [-2.945, 8.653, 9.923], [2.922, 8.673, 10.051], [-2.955, 5.972, 9.943], [2.931, 6.032, 10.111], [1.417, 1.44, 9.949], [1.456, 7.361, 10.222], [-1.441, 7.342, 10.001], [4.395, 7.354, 10.154], [0.031, 8.708, 10.284], [-0.042, 2.802, 10.166], [0.033, 5.994, 10.201], [-0.069, 0.101, 10.235], [2.974, 4.335, 11.129], [-2.619, 4.428, 11.019], [-1.396, 7.249, 11.909], [-1.376, 1.576, 12.166], [1.31, 1.429, 11.854], [1.311, 7.328, 12.194], [0.033, 5.824, 12.233], [5.704, 5.965, 12.267], [-0.181, 8.705, 12.347], [0.088, 2.94, 12.192], [1.39, 4.389, 12.262], [1.187, 9.882, 13.346], [-1.339, 10.286, 12.312], [-1.27, 4.355, 12.357], [-3.016, 7.24, 12.914], [4.655, 7.549, 14.35], [7.558, 10.431, 14.324], [2.683, 9.622, 14.617], [5.602, 12.488, 14.829], [0.858, 11.44, 14.632], [3.727, 14.408, 14.877], [7.088, 8.021, 14.755], [4.218, 5.024, 14.433], [5.074, 10.101, 14.484], [2.099, 7.073, 14.189], [3.199, 11.989, 15.018], [0.244, 8.996, 14.868], [6.093, 9.003, 16.723], [3.162, 6.064, 16.625], [4.17, 10.934, 16.841], [1.256, 8.03, 16.788], [2.17, 12.928, 16.866], [-0.726, 10.02, 16.808], [5.589, 6.539, 16.717], [8.559, 9.525, 16.766], [3.666, 8.494, 16.668], [6.611, 11.442, 16.732], [1.716, 10.464, 16.845], [4.671, 13.442, 16.896], [4.645, 7.537, 18.891], [7.581, 10.474, 18.891], [2.687, 9.495, 18.891], [5.624, 12.432, 18.891], [0.729, 11.453, 18.891], [3.666, 14.39, 18.891], [7.092, 8.027, 18.891], [4.155, 5.09, 18.891], [5.134, 9.984, 18.891], [2.197, 7.048, 18.891], [3.176, 11.942, 18.891], [0.239, 9.006, 18.891], [6.113, 9.006, 20.974], [3.176, 6.069, 20.974], [4.155, 10.964, 20.974], [1.218, 8.027, 20.974], [2.197, 12.921, 20.974], [-0.74, 9.985, 20.974], [5.624, 6.558, 20.974], [8.56, 9.495, 20.974], [3.666, 8.516, 20.974], [6.602, 11.453, 20.974], [1.708, 10.474, 20.974], [4.645, 13.411, 20.974]]}, "notes_on_the_results": {"warnings": ["The ceramic's top, from which the height is taken, is at its highest O, and 0.74 Å above the bare face's. Of the atoms in its outer 1 Å, 1 of 8 O has risen by 1.07 Å, 1 of 1 Zn has risen by 0.30 Å, 3 of 4 Ga have risen by 0.14 to 0.28 Å and 2 of 8 O have sunk by 0.23 to 0.74 Å. The rest have kept their heights within 0.1 Å."]}, "run_times": ["search of a film's placings with PET-MAD (104 atoms): 92 s on 16 vCPUs (AMD EPYC).", "r²SCAN+rVV10 relaxation of a slab in our DFT code (104 atoms): 545 s on 60 vCPUs (AMD EPYC).", "r²SCAN+rVV10 relaxation of a slab in our DFT code, 5 runs (48 to 56 atoms): 27 to 473 s each on 16 vCPUs (AMD EPYC, Intel Xeon).", "r²SCAN+rVV10 levels of a slab in our DFT code (104 atoms): 83 s on 60 vCPUs (Intel Xeon)."]}